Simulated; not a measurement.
{"formula": "SrZrSe3", "space_group": "Pnma", "property": "refractive index and optical absorption", "method": {"name": "r²SCAN+rVV10 by independent particles, moved to HSE06's gap, without excitons, local fields, phonons or spin–orbit coupling", "program": "dft", "known_error": "In our tests on 54 crystals with direct gaps over 1.2 eV, it missed the refractive index measured below the gap by 3% on average, while Abbe numbers were about a quarter too high, and absorption near the edge was often only half the measured."}, "caution": "Some of these results are doubtful; see the notes after them.", "structure": {"cell": {"a": 8.955, "b": 3.968, "c": 14.495}, "sites": [["Sr", "4c", 0.0619, 0.25, 0.1782], ["Zr", "4c", 0.3293, 0.25, 0.9429], ["Se", "4c", 0.2082, 0.25, 0.7813], ["Se", "4c", 0.3398, 0.25, 0.5139], ["Se", "4c", 0.4815, 0.25, 0.108]], "relaxed_in": "r²SCAN+rVV10", "starting_structure": "a calculated one from the Materials Project"}, "values": {"refractive_index_at_long_wavelengths": 2.9, "electronic_permittivity": 8.42, "refractive_index_at_589_nm": 3.47, "refractive_index_at_589_nm_by_polarisation": {"along a": 3.22, "along b": 3.88, "along c": 3.29}, "birefringence_at_long_wavelengths": 0.22, "birefringence_at_589_nm": 0.667, "abbe_number": null, "onset_of_direct_absorption_at_1_per_μm_eV": 1.54, "onset_above_band_gap_eV": 0.79, "onset_of_direct_absorption_at_10_per_μm_eV": 2.33, "direct_absorption_at_589_nm_per_μm": 6.8, "efficiency_of_an_ideal_solar_cell_0.5_μm_thick_by_direct_absorption_percent": 14.2}, "ground_state": {"method": "r²SCAN+rVV10", "program": "dft", "energy_above_hull_meV_per_atom": 0, "magnetic_order": "none"}, "notes_on_the_results": {"notes": ["Every transition is moved up by 0.36 eV, which makes the least direct gap 0.75 eV, as in HSE06. That is also its band gap.", "The transition across r²SCAN+rVV10's least direct gap, at Γ, is forbidden or nearly so: its Kane energy 2|p|²/m is under 0.01 eV. The first transition at that point whose mean Kane energy is 1 eV or more lies 1.59 eV higher.", "Direct absorption that is under 1 per μm, but can still matter in a thick piece, begins at the least direct gap of 0.75 eV.", "Some polarisation reaches 1 per μm at 1.31 eV, and at 1.77 eV all of them do, a spread of 0.46 eV. By axis, it is first reached at 1.57 eV along a, 1.31 eV along b and 1.77 eV along c.", "Up to 8 eV, the mean ε₂, smoothed, has peaks of 12 at 3.1 eV and 9.0 at 5.6 eV.", "Light of 589 nm lies above the direct gap, so the index there is the real part of a complex one, which we haven't tested and which can change fast with the wavelength. The mean index rises by 0.2994 from 656 to 486 nm, for an Abbe number of 8.3, which doesn't count, since the crystal absorbs at or near those wavelengths.", "Sunlight (AM1.5G) offers 57.7 mA/cm² above the band gap of 0.75 eV, of which a film 500 nm thick on a mirror, with no reflection at its front, absorbs 33.8. With only the radiative loss of a perfect absorber with that gap, a film's efficiency would be 14.2%.", "The onsets share the error of HSE06's gap. In our tests on 27 semiconductors to which it gave under 1 eV, HSE06 missed the measured gap by 0.2 eV on average.", "The remaining notes are on the crystal's structure and ground state.", "In r²SCAN+rVV10, a gap as narrow as this crystal's is often half the real one, or less."]}, "run_times": {"this_property": ["HSE06 single point (20 atoms, 32 k-points): 35 s on 32 vCPUs (AMD EPYC).", "r²SCAN+rVV10 single point with independent-particle optics, 2 runs (20 atoms, 72 k-points): 22 s (1 k-point for the optics, 66 empty bands) and 7.1 min (133 empty bands) on 16 vCPUs (AMD EPYC).", "Together these used 2.3 vCPU-hours."]}}